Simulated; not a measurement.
{"formula": "Ca2MgPd5Zn2", "space_group": "P4/mbm", "property": "electric field gradients and quadrupole couplings", "method": {"name": "r²SCAN", "program": "our DFT code", "known_error": "In our tests on 74 crystals, 83 quadrupole couplings of various elements lay typically 10% from the measured ones, and within 25% four times in five, though small ones can be far off."}, "notes": ["The gradients are for atoms at rest. Vzz is the tensor's principal value of largest size. A coupling is the size of eQVzz/h, for the isotope's tabulated quadrupole moment Q (Stone, IAEA, INDC(NDS)-0833, 2021). A site's number counts its element's sites in the structure's order."], "caution": "Some of these results are doubtful; see the notes after them.", "values": {"sites": {"Ca": {"Vzz_1e21_V_per_m2": -1.23, "asymmetry": 0.8, "isotope": "43Ca", "quadrupole_coupling_size_MHz": 1.21, "highest_NQR_line_MHz": 0.242}, "Mg": {"Vzz_1e21_V_per_m2": -0.72, "asymmetry": 0.0, "isotope": "25Mg", "quadrupole_coupling_size_MHz": 3.46, "highest_NQR_line_MHz": 1.04}, "Pd1": {"Vzz_1e21_V_per_m2": -9.73, "asymmetry": 0.4, "isotope": "105Pd", "quadrupole_coupling_size_MHz": 155, "highest_NQR_line_MHz": 45.3}, "Pd2": {"Vzz_1e21_V_per_m2": -5.98, "asymmetry": 0.47, "isotope": "105Pd", "quadrupole_coupling_size_MHz": 95.5, "highest_NQR_line_MHz": 27.5}, "Zn": {"Vzz_1e21_V_per_m2": -5.04, "asymmetry": 0.2, "Vzz_axis": "along c", "isotope": "67Zn", "quadrupole_coupling_size_MHz": 14.9, "highest_NQR_line_MHz": 4.42}}}, "structure": {"cell": {"a": 9.806, "c": 3.664}, "sites": [["Ca", "4g", 0.1749, 0.6749, 0], ["Mg", "2a", 0, 0, 0], ["Pd", "2c", 0, 0.5, 0.5], ["Pd", "8j", 0.0663, 0.2048, 0.5], ["Zn", "4g", 0.3765, 0.8765, 0]], "relaxed_in": "r²SCAN", "starting_structure": "a calculated one from the Alexandria database"}, "ground_state": {"method": "r²SCAN", "program": "our DFT code", "energy_above_hull_meV_per_atom": 58, "magnetic_order": "none"}, "notes_on_the_results": {"notes": ["The gradient at Pd1 and Pd2 is what is left of large parts that cancel. In our repeats of gradients over 0.3 × 10²¹ V/m² that passed our other checks, our DFT code's and VASP's sizes differed by over a quarter at 3 of 36 sites of Pd and 12 of 55 of Pt.", "At Ca, Mg, Pd1 and Pd2, a coarser mesh of k-points may change the gradient by up to a quarter, or by 0.04 × 10²¹ V/m² where it is small."]}, "run_times": {"this_property": ["Our DFT code, r²SCAN single point with electric field gradients, 2 runs (20 atoms): 19 s (252 k-points) and 43 s (550 k-points) on 16 vCPUs (Intel Xeon)."]}}